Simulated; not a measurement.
{"material": "HfO2 with Al on 3.12% of the cation sites, Sc on 3.12% of the cation sites and compensating vacancies on 1.56% of the O sites, stress-free", "series": ["HfO2 with 1 X on cation sites, 1 Sc on cation sites and 1 anion vacancy, in a cell of 32 formula units, stress-free: the element X changes", "HfO2 with 1 Al on cation sites, 1 X on cation sites and 1 anion vacancy, in a cell of 32 formula units, stress-free: the element X changes", "Fluorite oxides with 1 Al on cation sites, 1 Sc on cation sites and 1 anion vacancy, in a cell of 32 formula units, stress-free: the host changes", "HfO2 with n Al on cation sites, n Sc on cation sites and n anion vacancies, in a cell of 32 formula units, stress-free: the number n changes"], "method": "Plane-wave PAW DFT in our DFT code, with static nuclei, in a neutral periodic cell of 32 formula units, Hf30AlScO63. Structures were searched with the learned potential PET-MAD, which also proposed the steps, and relaxed on r²SCAN+rVV10's forces at the k-point (¼, ¼, ¼). Values in r²SCAN, PBEsol and LDA are each relaxed again in that functional, on its own lattice, and HSE06's are single points on the r²SCAN+rVV10 structures. Energies, gaps and charges are taken on four k-points that include Γ, after a search for lower electronic states, which also tries spin in the main method, and in the others if the gap is narrow. A gap is between the last filled and the first empty level there, a defect's included. The smooth cutoff is centred at 570 eV, or 510 eV in HSE06. The cell's edges are free and its angles held, but for the monoclinic phase's own. The polar phase's long axis is a, its polar and spacer layers alternate along b, and its polar axis is c. Space groups are those of the pure oxides. Each phase was tested for a plateau by relaxing its atoms further, towards 0.001 eV/Å, and then its cell if they moved, and any fall of over 0.5 meV per formula unit was kept. The cations are in one fixed quasi-random arrangement. Coordinations are Hoppe's effective ones, with their weighted bond lengths. PET-MAD tried each compensating vacancy or guest anion on each site in turn, separately in each stress-free phase. The search for the tetragonal phase leans against forms in which Hf and Zr lose their eighth bond, and of two searches for a sevenfold phase, one that keeps it whole is preferred to one that half collapses. Two cells' levels are lined up by the mean electrostatic potential at their O atoms. There is no vibrational, surface or interface energy.", "known_errors": ["The checks against measurements give mean differences, for r²SCAN+rVV10 unless another method is named. Our marks were set beforehand. A value's is in brackets, and changes between compositions or stresses have to be within 50% of their size, with 80% going the right way.", "The polar phase's lattice constants, against measured ones of HfO2 with Ce, Y or Zr and of ZrO2: 0.6% off on 16 values (mark 1%). This met our marks.", "The HSE06 gap, against a film of Hf0.5Zr0.5O2: 6% too high on 1 value (mark 10%). This met our marks.", "The tetragonal phase's energy over the monoclinic's at 0 K, against the heats of that change in hot HfO2 and ZrO2: 28% too high on 2 values (mark 30%); the change is 98% off. This missed our marks.", "Whether the dopants with which one lab found a high remanent polarisation (Y, La, Sr, Ba, Nd, Sm and Er) favour polar over monoclinic HfO2, at 6.25%, more than those with a low one (Al, Ga, In, Mg, Co and Ni): 42 of 42 pairs go the right way. This met our marks. The order within either group wasn't tested.", "Which way HfO2's phases move with more Y, Sr, Ba, Mg or Ce, against experiment: 5 of 6 go the right way. This met our marks. The wrong one is Mg's.", "Other dopants weren't checked, nor the effects of vacancies or strain.", "VASP's r²SCAN+rVV10 differs by 6% on 23 energies (of 36 meV per formula unit on average).", "In undoped crystals, on 33 energies (of 47 meV per formula unit on average), the differences from the RPA are 6% for r²SCAN+rVV10, 33% for r²SCAN, 13% for PBEsol, 35% for LDA and 50% for HSE06.", "A doped cell's stress-free phases are searched twice, the second time harder. So a lower form may remain.", "Another quasi-random arrangement of the dopants changed 84 energies between phases by 24% on average, and 28 meV per formula unit at most."], "doubts": ["Some of these results are doubtful; see the notes after them."], "energy_over_the_polar_phase_meV_per_formula_unit": {"monoclinic (P2₁/c)": {"r²SCAN+rVV10": -45.0, "r²SCAN": -60.8, "PBEsol": -61.3, "LDA": -51.7, "HSE06": -69.4, "methods_agree_on_the_sign": "yes"}, "antipolar orthorhombic (Pbca)": {"r²SCAN+rVV10": -15.8, "r²SCAN": -11.1, "PBEsol": -12.5, "LDA": -14.8, "HSE06": -7.6, "methods_agree_on_the_sign": "yes"}, "tetragonal (P4₂/nmc)": {"r²SCAN+rVV10": 29.5, "r²SCAN": 27.3, "PBEsol": 25.6, "LDA": 22.6, "HSE06": 20.4, "methods_agree_on_the_sign": "yes"}, "non-polar orthorhombic (Pbcn)": {"r²SCAN+rVV10": 63.6, "r²SCAN": 21.1, "PBEsol": 59.4, "HSE06": -3.2, "methods_agree_on_the_sign": "no among these, but there is no value in LDA"}}, "lowest_of_these": {"r²SCAN+rVV10": "monoclinic", "r²SCAN": "monoclinic", "PBEsol": "monoclinic", "LDA": "monoclinic", "HSE06": "monoclinic"}, "r²SCAN+rVV10_over_the_polar_phase_in_two_other_quasi_random_arrangements_searched_once_meV_per_formula_unit": [{"monoclinic": -49.2, "antipolar": -24.4, "tetragonal": 37.9, "Pbcn": 46.4}, {"monoclinic": -45.6, "antipolar": -15.7, "tetragonal": 32.8, "Pbcn": 61.4}], "changes": {"from": "HfO2, stress-free", "the monoclinic (P2₁/c) phase's energy over the polar phase's, in meV per formula unit": {"r²SCAN+rVV10": -0.8, "r²SCAN": 0.9, "PBEsol": -0.5, "LDA": -2.1, "HSE06": -0.1, "methods_agree_on_the_sign": "too close to tell"}, "the antipolar orthorhombic (Pbca) phase's energy over the polar phase's, in meV per formula unit": {"r²SCAN+rVV10": 4.0, "r²SCAN": 4.9, "PBEsol": 4.2, "LDA": 3.8, "HSE06": 5.8, "methods_agree_on_the_sign": "yes"}, "the tetragonal (P4₂/nmc) phase's energy over the polar phase's, in meV per formula unit": {"r²SCAN+rVV10": -51.8, "r²SCAN": -55.4, "PBEsol": -49.7, "LDA": -45.7, "HSE06": -56.8, "methods_agree_on_the_sign": "yes"}, "the non-polar orthorhombic (Pbcn) phase's energy over the polar phase's, in meV per formula unit": {"r²SCAN+rVV10": -2.3, "r²SCAN": 0.7, "PBEsol": -3.2, "HSE06": 0.9, "methods_agree_on_the_sign": "too close to tell among these, but there is no value in LDA"}, "the polar phase's gap, in eV": {"r²SCAN+rVV10": -0.75, "r²SCAN": -0.67, "PBEsol": -0.62, "LDA": -0.64, "HSE06": -0.77, "methods_agree_on_the_sign": "yes"}, "the polar phase's last filled and first empty levels, in eV": {"HSE06": [0.03, -0.75]}}, "phases": {"polar orthorhombic (Pca2₁)": {"search": "PET-MAD relaxed 91 starts, of which 91 kept this phase, and r²SCAN+rVV10 refined 13.", "r²SCAN+rVV10": {"a_b_c_A": [5.227, 5.012, 5.033], "volume_per_cation_site_A3": 32.96, "by_element": {"Al": {"coordination": 4.7, "bond_A": 1.888, "bader_charge_e": 2.58}, "Hf": {"coordination": 6.6, "bond_A": 2.125, "bader_charge_e": 2.73}, "Sc": {"coordination": 6.7, "bond_A": 2.149, "bader_charge_e": 2.13}, "O": {"coordination": 3.4, "bond_A": 2.117, "bader_charge_e": -1.37}}, "mean_anion_shifts_from_fluorite_A": {"tetragonal_along_a": 0.354, "polar_along_c": 0.27, "antipolar_along_c": 0.291}, "rms_shift_from_the_pure_phase_A": 0.11}, "r²SCAN": {"a_b_c_A": [5.243, 5.024, 5.05]}, "PBEsol": {"a_b_c_A": [5.224, 5.012, 5.032]}, "LDA": {"a_b_c_A": [5.176, 4.972, 4.987]}, "gap_eV": {"r²SCAN+rVV10": 4.23, "r²SCAN": 4.31, "PBEsol": 3.76, "LDA": 3.73, "HSE06": 5.37}, "lowest_sites_found": [{"what": "anion vacancy", "bonded_sites": ["Al", "Hf", "Hf", "Hf"], "nearest_dopant_A": 2.1}]}, "monoclinic (P2₁/c)": {"search": "PET-MAD relaxed 91 starts, of which 91 kept this phase, and r²SCAN+rVV10 refined 14.", "r²SCAN+rVV10": {"a_b_c_A": [5.246, 5.094, 5.167], "angles_deg": [90.0, 90.0, 99.6], "volume_per_cation_site_A3": 34.04, "by_element": {"Al": {"coordination": 4.9, "bond_A": 1.908, "bader_charge_e": 2.59}, "Hf": {"coordination": 6.7, "bond_A": 2.122, "bader_charge_e": 2.72}, "Sc": {"coordination": 6.5, "bond_A": 2.148, "bader_charge_e": 2.12}, "O": {"coordination": 3.4, "bond_A": 2.116, "bader_charge_e": -1.37}}}, "r²SCAN": {"a_b_c_A": [5.275, 5.116, 5.167], "angles_deg": [90.0, 90.0, 99.8]}, "PBEsol": {"a_b_c_A": [5.257, 5.099, 5.16], "angles_deg": [90.0, 90.0, 99.9]}, "LDA": {"a_b_c_A": [5.201, 5.05, 5.126], "angles_deg": [90.0, 90.0, 99.8]}, "gap_eV": {"r²SCAN+rVV10": 4.32, "r²SCAN": 4.35, "PBEsol": 3.83, "LDA": 3.79, "HSE06": 5.47}, "last_filled_and_first_empty_levels'_shifts_from_the_polar_phase_eV": {"HSE06": [0.03, 0.14]}, "lowest_sites_found": [{"what": "anion vacancy", "bonded_sites": ["Al", "Hf", "Hf"], "nearest_dopant_A": 2.0}]}, "antipolar orthorhombic (Pbca)": {"search": "PET-MAD relaxed 91 starts, of which 90 kept this phase, and r²SCAN+rVV10 refined 14.", "r²SCAN+rVV10": {"a_b_c_A": [5.206, 4.988, 5.03], "volume_per_cation_site_A3": 32.66, "by_element": {"Al": {"coordination": 5.7, "bond_A": 1.95, "bader_charge_e": 2.6}, "Hf": {"coordination": 6.7, "bond_A": 2.126, "bader_charge_e": 2.73}, "Sc": {"coordination": 6.9, "bond_A": 2.159, "bader_charge_e": 2.14}, "O": {"coordination": 3.4, "bond_A": 2.119, "bader_charge_e": -1.37}}}, "r²SCAN": {"a_b_c_A": [5.217, 5.003, 5.045]}, "PBEsol": {"a_b_c_A": [5.205, 4.988, 5.03]}, "LDA": {"a_b_c_A": [5.163, 4.945, 4.985]}, "gap_eV": {"r²SCAN+rVV10": 4.34, "r²SCAN": 4.41, "PBEsol": 3.87, "LDA": 3.84, "HSE06": 5.47}, "last_filled_and_first_empty_levels'_shifts_from_the_polar_phase_eV": {"HSE06": [-0.05, 0.05]}, "lowest_sites_found": [{"what": "anion vacancy", "bonded_sites": ["Al", "Hf", "Hf", "Hf"], "nearest_dopant_A": 2.2}]}, "tetragonal (P4₂/nmc)": {"search": "PET-MAD relaxed 123 starts, of which 123 kept this phase, and r²SCAN+rVV10 refined 18.", "r²SCAN+rVV10": {"a_b_c_A": [5.165, 5.052, 5.071], "volume_per_cation_site_A3": 33.08, "by_element": {"Al": {"coordination": 4.0, "bond_A": 1.77, "bader_charge_e": 2.57}, "Hf": {"coordination": 6.7, "bond_A": 2.132, "bader_charge_e": 2.73}, "Sc": {"coordination": 5.9, "bond_A": 2.127, "bader_charge_e": 2.13}, "O": {"coordination": 3.3, "bond_A": 2.116, "bader_charge_e": -1.38}}, "rms_shift_from_the_pure_phase_A": 0.33, "share_of_Hf_and_Zr_with_eight_bonds_of_those_that_vacancies_allow": 0.46}, "r²SCAN": {"a_b_c_A": [5.189, 5.063, 5.087]}, "PBEsol": {"a_b_c_A": [5.162, 5.05, 5.074]}, "LDA": {"a_b_c_A": [5.101, 5.01, 5.026]}, "gap_eV": {"r²SCAN+rVV10": 4.8, "r²SCAN": 4.86, "PBEsol": 4.26, "LDA": 4.17, "HSE06": 5.97}, "last_filled_and_first_empty_levels'_shifts_from_the_polar_phase_eV": {"HSE06": [-0.05, 0.55]}, "lowest_sites_found": [{"what": "anion vacancy", "bonded_sites": ["Al", "Hf", "Hf", "Hf"], "nearest_dopant_A": 2.1}]}, "non-polar orthorhombic (Pbcn)": {"search": "PET-MAD relaxed 91 starts, of which 91 kept this phase, and r²SCAN+rVV10 refined 6.", "r²SCAN+rVV10": {"a_b_c_A": [5.685, 4.9, 5.191], "volume_per_cation_site_A3": 36.15, "by_element": {"Al": {"coordination": 4.8, "bond_A": 1.87, "bader_charge_e": 2.58}, "Hf": {"coordination": 5.8, "bond_A": 2.077, "bader_charge_e": 2.73}, "Sc": {"coordination": 5.9, "bond_A": 2.103, "bader_charge_e": 2.14}, "O": {"coordination": 2.9, "bond_A": 2.07, "bader_charge_e": -1.38}}}, "r²SCAN": {"a_b_c_A": [5.717, 4.902, 5.21]}, "PBEsol": {"a_b_c_A": [5.686, 4.904, 5.187]}, "gap_eV": {"r²SCAN+rVV10": 4.32, "r²SCAN": 4.4, "PBEsol": 4.0, "HSE06": 5.54}, "last_filled_and_first_empty_levels'_shifts_from_the_polar_phase_eV": {"HSE06": [-0.31, -0.13]}, "lowest_sites_found": [{"what": "anion vacancy", "bonded_sites": ["Al", "Hf", "Hf"], "nearest_dopant_A": 2.0}]}}, "r²SCAN+rVV10_structure_of_the_polar_phase": {"cell_A": [[10.453, 0.0, 0.0], [0.0, 10.024, 0.0], [0.0, 0.0, 10.067]], "fractional_positions": {"Al": "0.0186 0.9801 0.0341", "Hf": "0.0171 0.0067 0.4975; 0.9851 0.2359 0.2388; 0.9688 0.2501 0.7409; 0.0183 0.5092 0.9993; 0.0157 0.5077 0.4990; 0.9846 0.7350 0.2505; 0.9832 0.7465 0.7530; 0.2361 0.0105 0.2485; 0.2364 0.9982 0.7518; 0.2719 0.2576 0.0169; 0.2658 0.2432 0.5033; 0.2325 0.5124 0.7456; 0.2629 0.7448 0.0005; 0.2661 0.7387 0.4942; 0.5134 0.0100 0.0009; 0.5157 0.0091 0.4991; 0.4880 0.2434 0.2534; 0.4795 0.2450 0.7499; 0.5182 0.5135 0.9994; 0.5163 0.5092 0.4979; 0.4850 0.7390 0.2492; 0.4831 0.7413 0.7469; 0.7358 0.0061 0.2447; 0.7316 0.0112 0.7478; 0.7674 0.2375 0.9957; 0.7664 0.2382 0.4901; 0.7357 0.5066 0.2476; 0.7331 0.5133 0.7497; 0.7687 0.7466 0.0007; 0.7669 0.7424 0.4992", "Sc": "0.2318 0.5108 0.2540", "O": "0.1288 0.1342 0.1008; 0.1185 0.1473 0.3729; 0.1318 0.1501 0.6482; 0.0725 0.4015 0.1697; 0.1834 0.4114 0.4380; 0.0629 0.4166 0.6810; 0.1810 0.4035 0.9199; 0.1301 0.6475 0.1231; 0.1170 0.6455 0.3757; 0.1320 0.6498 0.6244; 0.1181 0.6472 0.8751; 0.0664 0.9089 0.1914; 0.1873 0.9138 0.4323; 0.0658 0.9126 0.6786; 0.1679 0.9261 0.9338; 0.3864 0.1083 0.1283; 0.3677 0.1055 0.3762; 0.3823 0.1033 0.6277; 0.3448 0.1207 0.8771; 0.3216 0.3414 0.1892; 0.4357 0.3358 0.4363; 0.3171 0.3443 0.6784; 0.4363 0.3443 0.9332; 0.3850 0.6132 0.1185; 0.3706 0.6044 0.3724; 0.3826 0.6065 0.6221; 0.3651 0.6090 0.8730; 0.3167 0.8433 0.1786; 0.4346 0.8396 0.4288; 0.3150 0.8375 0.6765; 0.4218 0.8517 0.9197; 0.6356 0.1449 0.1234; 0.6195 0.1424 0.3725; 0.6322 0.1490 0.6231; 0.6083 0.1435 0.8740; 0.5676 0.4121 0.1794; 0.6819 0.4086 0.4264; 0.5657 0.4141 0.6828; 0.6874 0.4108 0.9284; 0.6359 0.6448 0.1243; 0.6198 0.6447 0.3735; 0.6324 0.6467 0.6235; 0.6163 0.6492 0.8741; 0.5664 0.9090 0.1759; 0.6848 0.9114 0.4297; 0.5643 0.9109 0.6783; 0.6810 0.9126 0.9304; 0.8886 0.0915 0.1110; 0.8694 0.1027 0.3654; 0.8805 0.1062 0.6145; 0.8624 0.1164 0.8605; 0.8180 0.3328 0.1775; 0.9340 0.3387 0.4233; 0.8152 0.3454 0.6692; 0.9369 0.3386 0.9253; 0.8836 0.5989 0.1253; 0.8671 0.6043 0.3754; 0.8830 0.6087 0.6263; 0.8673 0.6100 0.8760; 0.8158 0.8333 0.1856; 0.9354 0.8390 0.4333; 0.8153 0.8413 0.6835; 0.9349 0.8475 0.9423"}}, "notes_on_the_results": {"doubts": ["The cell that is listed as tetragonal is so only on average. It has distorted with the cell's own period, and only 46% of the Hf and Zr that could have eight bonds keep them. An undistorted tetragonal phase would lie higher.", "In LDA, the Pbcn phase relaxed to a structure nearer to the polar phase. It ended 0.11 Å rms from the pure polar phase, with 0 atoms over 0.7 Å from its sites, and 6% of the way to the antipolar phase."]}, "run_times": ["one phase's search with PET-MAD, and its r²SCAN+rVV10 relaxations in our DFT code, 20 runs (95 atoms): 234 to 6,647 s each on 8 vCPUs (AMD EPYC, Intel Xeon).", "tighter r²SCAN+rVV10 relaxations of the phases in our DFT code, 15 runs (95 atoms): 75 to 194 s each on 8 vCPUs (AMD EPYC, Intel Xeon).", "r²SCAN+rVV10 single points in our DFT code, with a search for lower electronic states and Bader charges (95 atoms): 3,413 s on 8 vCPUs (Intel Xeon).", "the phases, bands and saddle relaxed again in r²SCAN, in our DFT code, with steps from PET-MAD (95 atoms): 3,552 s on 8 vCPUs (Intel Xeon).", "tighter r²SCAN relaxations of the phases in our DFT code (95 atoms): 237 s on 8 vCPUs (AMD EPYC).", "r²SCAN single points in our DFT code, with a search for lower electronic states (95 atoms): 742 s on 8 vCPUs (AMD EPYC).", "the phases, bands and saddle relaxed again in PBEsol, in our DFT code, with steps from PET-MAD (95 atoms): 4,463 s on 8 vCPUs (Intel Xeon).", "tighter PBEsol relaxations of the phases in our DFT code (95 atoms): 312 s on 8 vCPUs (AMD EPYC).", "PBEsol single points in our DFT code, with a search for lower electronic states (95 atoms): 376 s on 8 vCPUs (Intel Xeon).", "the phases, bands and saddle relaxed again in LDA, in our DFT code, with steps from PET-MAD (95 atoms): 3,324 s on 8 vCPUs (Intel Xeon).", "tighter LDA relaxations of the phases in our DFT code (95 atoms): 444 s on 8 vCPUs (Intel Xeon).", "LDA single points in our DFT code, with a search for lower electronic states (95 atoms): 250 s on 8 vCPUs (Intel Xeon).", "HSE06 single points in our DFT code, with a search for lower electronic states (95 atoms): 6,152 s on 16 vCPUs (Intel Xeon).", "r²SCAN+rVV10 single points in our DFT code, with a search for lower electronic states, 3 runs (95 atoms): 318 to 493 s each on 8 vCPUs (Intel Xeon).", "HSE06 single points in our DFT code, with a search for lower electronic states (95 atoms): 87 s on one H100."]}